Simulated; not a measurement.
{"formula": "TiS5", "space_group": "Cmcm", "property": "one free layer's structure and bands, and the energy to peel it off the crystal", "method": {"name": "r²SCAN+rVV10", "program": "dft", "known_error": "In our tests its exfoliation energies lay within the wide scatter of measurements for three crystals and 35% under the one measurement for a fourth, and of gapless layers only graphene has been compared, whose work function it put 0.3 eV too low."}, "notes": ["The layer's values leave out spin–orbit coupling.", "The shortest contact between the crystal's layers is S–S.", "The layer was relaxed with about 14 Å of vacuum between its images, keeping its symmetry, and wasn't tested for distortions or unstable vibrations. Its cell is converged to about 0.3% by its stress, with any steps made between relaxations in fixed cells.", "The space group and the ground state are the bulk crystal's, as are the sizes of the errors in the later notes, though their warnings about the method hold for the layer too."], "caution": "The crystal's structure or ground state is in some doubt; see the notes after the results.", "values": {"exfoliation_energy_meV_per_Å2": 18.5, "exfoliation_energy_meV_per_atom": 58, "layer_band_gap_eV": 0.0, "layer_work_function_eV": 5.22, "layer_magnetic_order": "none", "layer_thickness_between_outermost_nuclei_Å": 4.77, "layer_strain_when_freed_percent": {"least": 0.0, "greatest": 0.2}, "layer_spacing_in_the_crystal_Å": 6.41, "shortest_contact_between_layers_Å": 3.7}, "structure": {"free_layer": {"layer_group_in_its_standard_setting": "pmmn", "cell": {"a": 3.346, "b": 11.381, "gamma": 90.0}, "columns": ["element", "x", "y", "height_Å"], "atoms": [["Ti", 0.75, 0.25, -0.889], ["Ti", 0.25, 0.75, 0.889], ["S", 0.25, 0.1597, -2.383], ["S", 0.25, 0.3403, -2.383], ["S", 0.75, 0.75, -0.896], ["S", 0.25, 0.5581, -0.38], ["S", 0.25, 0.9419, -0.38], ["S", 0.75, 0.0581, 0.38], ["S", 0.75, 0.4419, 0.38], ["S", 0.25, 0.25, 0.896], ["S", 0.75, 0.6597, 2.383], ["S", 0.75, 0.8403, 2.383]], "relaxed_in": "r²SCAN+rVV10"}, "bulk_crystal": {"cell": {"a": 3.345, "b": 12.825, "c": 11.354}, "sites": [["Ti", "4c", 0, 0.1802, 0.25], ["S", "4c", 0, 0.8197, 0.25], ["S", "8f", 0, 0.2794, 0.0581], ["S", "8f", 0, 0.436, 0.6595]], "relaxed_in": "r²SCAN+rVV10", "starting_structure": "a calculated one from the Open Quantum Materials Database"}}, "ground_state": {"method": "r²SCAN+rVV10", "program": "dft", "energy_above_hull_meV_per_atom": 103, "magnetic_order": "none"}, "notes_on_the_results": {"notes": ["The layer's bands touch or nearly do, so in this method any gap is under 0.05 eV.", "The remaining notes are on the crystal's structure and ground state.", "The ground state's bands, in r²SCAN+rVV10, touch or overlap only slightly, and that functional can close a real gap."]}, "run_times": {"this_property": ["r²SCAN+rVV10 single point, 7 runs (12 atoms): from 8 s (85 k-points, cell with vacuum) to 26 s (935 k-points) on 16 vCPUs (AMD EPYC), summing to 1.9 min.", "r²SCAN+rVV10 single point (12 atoms, 27 k-points, cell with vacuum): 10 s on 4 vCPUs (AMD EPYC).", "r²SCAN+rVV10 relaxation in a fixed cell, 4 runs (12 atoms, 85 k-points, cell with vacuum): from 8 s (4 steps) to 12 s (5 steps) on 16 vCPUs (AMD EPYC), summing to 40 s.", "r²SCAN+rVV10 single point with band energies, 3 runs (12 atoms, 27 k-points, cell with vacuum): from 6 s (bands at 13 k-points) to 14 s (bands at 66 k-points) on 16 vCPUs (AMD EPYC), summing to 27 s.", "Together these used 50 vCPU-minutes."]}}